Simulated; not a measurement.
{"formula": "CuScSnTe3", "space_group": "C2/m", "property": "electric field gradients and quadrupole couplings", "method": {"name": "r²SCAN+rVV10", "program": "dft", "known_error": "In our tests on 74 crystals, 83 quadrupole couplings of various elements lay typically 10% from the measured ones, and within 25% four times in five, though small ones can be far off."}, "notes": ["The gradients are for atoms at rest. Vzz is the tensor's principal value of largest size. A coupling is the size of eQVzz/h, for the isotope's tabulated quadrupole moment Q (Stone, IAEA, INDC(NDS)-0833, 2021). A site's number counts its element's sites in the structure's order.", "Spin–orbit coupling is left out, which can move the gradients at and beside Sn and Te. In our tests it moved some heavy elements' by next to nothing, and Bi's in Bi₂Se₃ by over half.", "The remaining notes are on the crystal's structure and ground state.", "r²SCAN+rVV10 puts Cu's and Ag's filled d levels too high, so such a compound's gap is typically 0.6 to 1.1 eV too narrow, and can close."], "structure": {"cell": {"a": 19.02, "b": 4.162, "c": 8.373, "beta": 102.24}, "sites": [["Cu", "4i", 0.0441, 0, 0.705], ["Sc", "4i", 0.3405, 0, 0.4152], ["Sn", "4i", 0.3753, 0, 0.9277], ["Te", "2a", 0, 0, 0], ["Te", "2d", 0, 0.5, 0.5], ["Te", "4i", 0.1796, 0, 0.3537], ["Te", "4i", 0.1794, 0, 0.8303]], "relaxed_in": "r²SCAN+rVV10", "starting_structure": "a calculated one from the Open Quantum Materials Database"}, "values": {"sites": {"Cu": {"Vzz_1e21_V_per_m2": 1.08, "asymmetry": 0.53, "Vzz_axis": "along b", "isotope": "63Cu", "quadrupole_coupling_size_MHz": 5.74, "highest_NQR_line_MHz": 3.0}, "Sc": {"Vzz_1e21_V_per_m2": 0.91, "asymmetry": 0.09, "isotope": "45Sc", "quadrupole_coupling_size_MHz": 4.84, "highest_NQR_line_MHz": 1.04}, "Sn": {"Vzz_1e21_V_per_m2": 7.3, "asymmetry": 0.51}, "Te1": {"Vzz_1e21_V_per_m2": -8.21, "asymmetry": 0.39}, "Te2": {"Vzz_1e21_V_per_m2": -16.1, "asymmetry": 0.02}, "Te3": {"Vzz_1e21_V_per_m2": -9.79, "asymmetry": 0.21}, "Te4": {"Vzz_1e21_V_per_m2": 7.45, "asymmetry": 0.09}}}, "ground_state": {"method": "r²SCAN+rVV10", "program": "dft", "energy_above_hull_meV_per_atom": 102, "magnetic_order": "none"}, "notes_on_the_results": {"notes": ["By Löwdin's projections, Cu's d orbitals hold 9.84 electrons, and dxy + dx²−y² − (dxz + dyz)/2 − dz² is −0.01, with z along the axis of Vzz. These counts move charge from anions to cations, so they compare only between sites with like neighbours, and to about 0.03 electron. A positive imbalance makes Vzz more positive, but uneven p orbitals, which aren't counted, often outweigh it."]}, "run_times": {"this_property": ["r²SCAN+rVV10 single point with electric field gradients (12 atoms, 135 k-points): 20 s on 16 vCPUs (Intel Xeon).", "r²SCAN+rVV10 single point (12 atoms, 135 k-points): 32 s on 16 vCPUs (Intel Xeon).", "Together these used 14 vCPU-minutes."]}}